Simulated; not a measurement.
{"formula": "PaHSI", "space_group": "R3m", "property": "magnetic ground state among collinear orders", "method": {"name": "r²SCAN+rVV10", "program": "dft", "known_error": "On compounds of Ce, Yb and the actinides in our tests, it told rightly whether a magnet has a net moment or is an antiferromagnet in 29 of 41, and gave moments to 30 of 43 that have no magnetic order. Its competing phases and elements may have used any of our builds. Put on one zero, their energies agreed within 0.13 meV per atom in nine of ten, but about one magnetic run in fifty ended in another state."}, "notes": ["The moments are spins alone, and a site's is that within a sphere whose radius is about 0.4 of its atom's shortest bond.", "The values with spin–orbit coupling rest on a further run, with no atom moved and the spins started along c. All the others leave it out.", "The polarisation is averaged over about 0.1 eV.", "Few compounds of Pa have been made, so a missing competing phase is likelier than usual.", "A partly filled 5f shell has several states in r²SCAN, and a calculation can end in one that is up to 0.1 eV per atom above the lowest, with another gap and another ranking of the magnetic orders.", "The moments on protactinium are the spins alone, without the orbital moment, which opposes the spin and is usually as large or larger. The real moments on protactinium, and their order, may be quite different, or they may vanish.", "r²SCAN+rVV10 can give a metal moments that are too large, or that the real one lacks, and can choose the wrong order."], "caution": "Some of these results are doubtful; see the notes after them.", "values": {"magnetic_order": "ferromagnetic", "kind_of_order_is_decided_in_this_method": false, "net_moment_μB_per_formula_unit": 1.0, "magnetisation_T": 0.12, "site_moments_μB": {"Pa": 0.74}, "spin_polarisation_at_fermi_level_percent": 100, "whole_band_gap_of_the_insulating_spin_eV": 3.0, "with_spin_orbit": {"sizes_of_spin_moments_μB": {"Pa": 0.68}, "net_spin_moment_μB_per_formula_unit": 0.94}, "without_it_on_the_same_k_points": {"sizes_of_spin_moments_μB": {"Pa": 0.74}, "net_spin_moment_μB_per_formula_unit": 1.0}, "list_of_orders": [{"order": "parallel spins", "energy_meV_per_magnetic_atom": 0}, {"order": "spins opposed in none of the Pa–Pa pairs at 3.94 Å, none at 6.83 Å and all at 7.35 Å", "energy_meV_per_magnetic_atom": 1.4}, {"order": "spins opposed in 1/3 of the Pa–Pa pairs at 3.94 Å, 2/3 at 6.83 Å and 1/6 at 7.35 Å", "energy_meV_per_magnetic_atom": 14.5}, {"order": "spins opposed in 2/3 of the Pa–Pa pairs at 3.94 Å, 1/3 at 6.83 Å and 1/3 at 7.35 Å", "energy_meV_per_magnetic_atom": 16.1}]}, "structure": {"cell": {"a": 3.944, "c": 20.947}, "sites": [["Pa", "3a", 0, 0, 0], ["H", "3a", 0, 0, 0.3427], ["S", "3a", 0, 0, 0.5944], ["I", "3a", 0, 0, 0.7744]], "relaxed_in": "r²SCAN+rVV10", "starting_structure": "a calculated one from the Alexandria database"}, "ground_state": {"method": "r²SCAN+rVV10", "program": "dft", "energy_above_hull_meV_per_atom": 13}, "notes_on_the_results": {"notes": ["By their coarse meshes of k-points, the list's energies can be several meV off.", "The magnetic order is undecided, since the lowest states are too close to rank with confidence. One of them has opposed spins and no net moment, and the values are for another.", "This is the lowest state found from 11 collinear starts. The list's distances and energies, per Pa, are from rougher runs with fewer k-points, on the structure relaxed from parallel spins. With the two compared states relaxed and with the full k-points, the best other state lies 1.4 meV per Pa higher. The list leaves out further states, from +21 up.", "It is a half-metal, with its gap in the minority spin. r²SCAN puts the filled 5f levels of protactinium too high and the empty ones too low, which can close a gap, and then makes its magnetic order and spin polarisation unreliable.", "Spin–orbit coupling takes the ground state's density of states at the Fermi level from 0.44 to 0.60 per eV per atom. So large a change may come from a sharp peak, and is then unreliable."]}}